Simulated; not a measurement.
{"stack_from_the_bottom_up": "MoSi2(110) | about 7.5 B atoms per nm² | MoSi2(110)", "subject": "The electrical resistance and the adhesion of a join that holds foreign atoms, such as an etch, a precursor or the air leaves, as at the floor of a via in a chip's wiring.", "series": ["Conductors on both sides of about 7.5 B atoms per nm² (what changes is the conductor)", "About 7.5 foreign atoms per nm² between two crystals of MoSi2(110) (what changes is their element)"], "method": {"structure": "Plane-wave PAW r²SCAN in our DFT code, at 0 K, with a smooth cutoff centred on 450 eV and no spin–orbit coupling. The slab has 122 atoms and 71 Å², with vacuum beyond it and a dipole correction. Its crystals share one plane lattice, at which each bulk was relaxed along the normal. Each lead's outer planes keep that bulk's spacing, and the upper ones move as one block. The rest was relaxed with 12 k-points in the plane and 0.2 eV of Gaussian smearing, without spin.", "search": "The learned potentials PET-MAD-XS and PET-MAD proposed forms, in 2,025 relaxations and short anneals. Those varied each crystal's translation and twin, the foreign atoms' places, those of a compound's unlike atoms, and the number of each lead's atoms at its face (by whole formula units), which come from or go to its bulk. The first, independent searches ended 0.00, 0.15, 0.19 and 0.26 J/m² over PET-MAD's lowest, and others went on from their forms, so a lower one may well exist. r²SCAN relaxed 13 forms, and the lowest that kept both leads' crystals whole is given, whose start PET-MAD had put 0.02 J/m² over its own. The faces, their orientation and the repeat were chosen, and the foreign atoms were kept at the join and from forming a gas's molecules, so their loss wasn't tried.", "resistance": "Landauer transmission at zero bias between two semi-infinite perfect crystals, from plane-wave PAW DFT in our DFT code, in r²SCAN, PBEsol and LAK (the meta-GGA of Lebeda, Aschebrock and Kümmel), all on one structure. The junction's potential comes from a slab of 242 atoms, with about 15 Å or more of each crystal, k-points that span 38 Å or more, a Gaussian smearing of 0.1 eV and no search for lower electronic states. Each crystal's potential comes from a bulk run of its own. The plane waves fade out smoothly around 450 eV in r²SCAN, 300 eV in PBEsol and 570 eV in LAK. The conductance per area, G, is averaged over the electrons' energies at 300 K, with the atoms at rest, and is summed over 742 inequivalent k-points in r²SCAN, which the program refined. With G₁ and G₂ the perfect crystals' ballistic conductances, the specific resistance is 1/G − (1/G₁ + 1/G₂)/2, a formula that takes the arriving electrons' directions to be randomised. 1 fΩ m² is 10⁻¹⁵ Ω m².", "adhesion": "The work of separation is the least that was found for a cut at the join, with the foreign atoms free to take any place on either face, so a fast crack may need more. The leads' atoms only relax after each such move, though that can rebuild a face. None comes from or goes to the bulk on parting, so the faces keep any vacancies of the join. The potentials relaxed 816 partings, and r²SCAN their best 6. Those came from two independent searches, whose works agreed within 0.01 J/m². They tried other places for the foreign atoms only in cuts that ran among them or within about a plane of the nearest, though then from any depth, and only relaxed the other cuts. Each half keeps the stack's plane lattice, and was shaken and relaxed by r²SCAN, with no other search for reconstructions. The energies are single points with 28 k-points and 0.15 eV of smearing, extrapolated to none, each with a search for lower electronic states, which tries other magnetic orders in r²SCAN only. PBEsol and RPBE use r²SCAN's structures, scaled evenly to their own mean volume of the two leads."}, "checks_and_errors": {"resistance": "This method missed its lab check. On sharp joins of 27 pairs of elemental metals, the main method differed from the resistances measured in cold, mostly sputtered multilayers by a factor of 1.8 on average, with 16 too high, and several off by over threefold. A magnet counted by a quarter of the sum of its two spins' resistances. Without the 4 pairs that mix most in those samples the mean factor was 1.6. Where two pairs' measurements differ by over 75%, it ordered them rightly 83% of the time. Through a layer of h-BN it was many orders of magnitude under the one measurement, whose transferred sheet may not have been in clean contact. We found no usable measurement for a conducting liner, a residue or a compound's join. As a second code, SIESTA with TBtrans repeated 88 of our smaller junctions in PBEsol, on the same structures and by the same formula. Of those, 53 had a liner or residue, and 81 were drawn at random. It gave no result on 2 more. It hadn't finished 2 more. Our DFT code's whole resistance differed from SIESTA's by a median 1.9%, and by at most 17%.", "adhesion": "Works of adhesion missed our lab check, on 12 similar pairs, nearly all with Cu. Clean cells at 0 K differed from the measurements, most of which were made hot, by 99% of their size on average (10 too high).", "our_tests_of_these_stacks": "In 12 stacks, longer leads with refined k-points moved the resistance by under 4%, but by 9% through graphene. In eight, denser k-points moved the work by under 1%. The structure is far less sure. Nearly tied forms have differed twofold in resistance. In ten such joins a repeat of 1.6 to 2 times the area, with nearly the same amount, changed the resistance by a median 11% and by up to 33%. It changed the work by a median 11% and by up to 43%, except that the weakest join's doubled. Those changes include any misses of the searches. In 12 drawn at random, a search of twice the effort from another seed ended over 0.01 J/m² lower twice and higher twice, by up to 0.09 J/m² (about 4% of a typical work). ", "limits": "A join with foreign atoms is in the lowest form that was found with the conductors' faces free to rearrange, and not as a process would leave it. Leads of one conductor are aligned or twinned, so their clean join has no ordinary grain boundary and little or no resistance, whereas two conductors' has its own. The repeat is too small for wide islands. Semilocal functionals can make an oxide or a halide conduct too well."}, "layers_in_r²SCAN": {"lower MoSi2": {"crystal": "C11b", "surface_cells": 4, "principal_strains_in_the_plane_percent": [0.0, 0.0], "strain_along_the_normal_percent": 0.0}, "B": {"atoms": {"B": 5}, "atoms_per_nm2": 7.1, "range_of_their_heights_A": 0.93}, "upper MoSi2": {"crystal": "C11b", "surface_cells": 4, "principal_strains_in_the_plane_percent": [0.0, 0.0], "strain_along_the_normal_percent": 0.0, "least_angle_between_its_closest_rows_and_those_of_the_crystal_below_deg": 0}, "the_conductor's_atoms_at_the_join_beyond_two_perfect_faces": -3}, "resistance": {"by_method": {"r²SCAN": {"specific_resistance_fOhm_m2": 3.78, "conductance_per_fOhm_m2": 0.07921, "perfect_crystal's_ballistic_conductance_per_fOhm_m2": 0.113, "percent_of_channels_reflected": 29.9, "program's_estimate_of_the_k_sum's_error_in_the_conductance_percent": 0.9}, "PBEsol": {"specific_resistance_fOhm_m2": 3.04, "conductance_per_fOhm_m2": 0.08865, "perfect_crystal's_ballistic_conductance_per_fOhm_m2": 0.121, "percent_of_channels_reflected": 26.9, "program's_estimate_of_the_k_sum's_error_in_the_conductance_percent": 0.9}, "LAK": {"specific_resistance_fOhm_m2": 5.24, "conductance_per_fOhm_m2": 0.06739, "perfect_crystal's_ballistic_conductance_per_fOhm_m2": 0.104, "percent_of_channels_reflected": 35.3, "program's_estimate_of_the_k_sum's_error_in_the_conductance_percent": 0.9}}, "range_across_methods_as_percent_of_their_mean": 54.7, "what_it_adds_to_a_via_of_10_by_10_nm_in_r²SCAN_ohm": 37.8}, "adhesion": {"the weakest cut": {"work_of_separation_J_m2": {"r²SCAN": 3.41, "PBEsol": 3.79, "RPBE": 2.97}, "B_atoms_on_each_half": {"lower": 5, "upper": 0}, "outer_layers_of_each_relaxed_half_ending_at_its_face": {"lower": "8 Si + 4 Mo / 6 Si + 5 B + 3 Mo", "upper": "8 Si + 4 Mo / 8 Si + 4 Mo"}, "work_functions_of_the_parted_faces_in_r²SCAN_eV": {"lower half": 4.28, "upper half": 4.14}}}, "other_low_forms": [{"r²SCAN_energy_over_the_given_form_J_m2": 0.091, "r²SCAN_specific_resistance_fOhm_m2": 3.16, "doubts": ["Some of these results are doubtful; see the notes after them."], "notes_on_the_results": {"doubts": ["In r²SCAN: a crystal has few channels. "]}}, {"r²SCAN_energy_over_the_given_form_J_m2": 0.137, "r²SCAN_specific_resistance_fOhm_m2": 8.99, "doubts": ["Some of these results are doubtful; see the notes after them."], "notes_on_the_results": {"doubts": ["In r²SCAN: a crystal has few channels. "]}}], "with_copper_for_comparison": {"Cu(111) | about 7.5 B atoms per nm² | Cu(111)": {"specific_resistance_fOhm_m2": {"r²SCAN": 0.353, "PBEsol": 0.345, "LAK": 0.369}, "work_of_separation_J_m2": {"r²SCAN": 2.71, "PBEsol": 2.92, "RPBE": 1.92}, "notes": ["On parting, 10 Cu of the leads moved by over 1 Å (up to 1.4), and the work includes whatever that rebuilding gains."]}}, "bonds_and_charges_in_r²SCAN": {"B": {"its_atoms": {"B": {"atoms": 5, "mean_bader_charge_e": -0.61}}, "their_neighbours": {"B-B": {"shortest_A": 1.66, "within_2.02_A": {"for_each_atom": 2.8, "mean_A": 1.74}}, "B-Si": {"shortest_A": 2.08, "within_2.34_A": {"for_each_atom": 1.2, "mean_A": 2.13}}, "B-Mo": {"shortest_A": 2.21, "within_2.75_A": {"for_each_atom": 2.2, "mean_A": 2.42}}}, "the_leads'_atoms_within_its_range_of_heights": {"Mo": {"atoms": 3, "mean_bader_charge_e": 0.29}, "Si": {"atoms": 6, "mean_bader_charge_e": 0.1}}, "the_leads'_atoms_that_it_touches_beyond_that_range": {"Si": {"atoms": 4, "mean_bader_charge_e": 0.17}, "Mo": {"atoms": 2, "mean_bader_charge_e": 0.34}}}, "the leads' deeper relaxed planes": {"lower MoSi2": {"Si": {"atoms": 16, "mean_bader_charge_e": -0.08}, "Mo": {"atoms": 8, "mean_bader_charge_e": 0.16}}, "upper MoSi2": {"Mo": {"atoms": 7, "mean_bader_charge_e": 0.16}, "Si": {"atoms": 14, "mean_bader_charge_e": -0.07}}}, "net_bader_charge_e_per_nm2": {"B": -4.3}}, "notes": ["From the bottom up, the repeat's layers of atoms around the B are 8 Si + 4 Mo / 8 Si + 4 Mo / 6 Si + 5 B + 3 Mo (over 0.9 Å) / 8 Si + 4 Mo / 8 Si + 4 Mo, with 2.3, 2.3, 2.3 and 2.3 Å between their mean heights. Those foreign atoms have 7 bonds to each other. The plane there that the fewest bonds between the leads' atoms cross has 74% as many as in the lower crystal, counting a bond as fading from 2.68 to 3.0 Å.", "In r²SCAN, PBEsol and LAK: a crystal has few channels. "], "structure": {"about": "The relaxed slab. Its first 24 atoms and its next 24 are perfect crystal, which the lower and the upper lead continue.", "cell_A": [[9.0347, 0.0, 0.0], [4.4961, 7.8366, 0.0], [0.0, 0.0, 36.0]], "atoms_A": [["Si", 2.268, 1.314, 8.764], ["Si", 9.034, 5.232, 8.764], ["Si", 6.786, 1.314, 8.764], ["Si", 4.516, 5.232, 8.764], ["Si", 9.014, 2.604, 8.764], ["Si", 6.745, 6.523, 8.764], ["Si", 4.497, 2.604, 8.764], ["Si", 11.262, 6.523, 8.764], ["Mo", 0.0, 0.0, 8.764], ["Mo", 6.765, 3.918, 8.764], ["Mo", 4.517, 0.0, 8.764], ["Mo", 2.248, 3.918, 8.764], ["Si", 10.168, 3.273, 6.5], ["Si", 7.899, 7.191, 6.5], ["Si", 5.651, 3.273, 6.5], ["Si", 12.417, 7.191, 6.5], ["Si", 7.88, 4.564, 6.5], ["Si", 1.114, 0.645, 6.5], ["Si", 3.362, 4.564, 6.5], ["Si", 5.632, 0.645, 6.5], ["Mo", 7.9, 1.959, 6.5], ["Mo", 5.631, 5.877, 6.5], ["Mo", 3.383, 1.959, 6.5], ["Mo", 10.148, 5.877, 6.5], ["Mo", 8.004, 2.019, 24.642], ["Mo", 5.734, 5.937, 24.642], ["Mo", 3.486, 2.019, 24.642], ["Mo", 10.252, 5.937, 24.642], ["Si", 12.52, 7.251, 24.642], ["Si", 5.755, 3.333, 24.642], ["Si", 8.003, 7.251, 24.642], ["Si", 10.272, 3.333, 24.642], ["Si", 5.735, 0.705, 24.642], ["Si", 3.466, 4.624, 24.642], ["Si", 1.218, 0.705, 24.642], ["Si", 7.983, 4.624, 24.642], ["Mo", 6.869, 3.978, 26.906], ["Mo", 0.104, 0.06, 26.906], ["Mo", 2.352, 3.978, 26.906], ["Mo", 4.621, 0.06, 26.906], ["Si", 6.89, 1.374, 26.906], ["Si", 4.62, 5.292, 26.906], ["Si", 2.372, 1.374, 26.906], ["Si", 9.138, 5.292, 26.906], ["Si", 4.601, 2.664, 26.906], ["Si", 11.366, 6.583, 26.906], ["Si", 9.118, 2.664, 26.906], ["Si", 6.849, 6.583, 26.906], ["Si", 10.175, 3.269, 15.559], ["Si", 7.893, 7.181, 15.61], ["Si", 5.7, 3.233, 15.516], ["Si", 12.399, 7.198, 15.541], ["Si", 7.89, 4.552, 15.493], ["Si", 1.158, 0.619, 15.558], ["Si", 3.344, 4.571, 15.538], ["Si", 5.651, 0.665, 15.568], ["Mo", 7.944, 1.939, 15.564], ["Mo", 5.589, 5.837, 15.505], ["Mo", 3.403, 1.965, 15.568], ["Mo", 10.135, 5.875, 15.588], ["Si", 9.034, 5.234, 13.292], ["Si", 2.273, 1.312, 13.293], ["Si", 4.505, 5.224, 13.287], ["Si", 6.785, 1.312, 13.283], ["Si", 6.747, 6.523, 13.287], ["Si", 9.024, 2.607, 13.277], ["Si", 11.258, 6.521, 13.284], ["Si", 4.494, 2.606, 13.278], ["Mo", 6.772, 3.911, 13.285], ["Mo", -0.002, 0.008, 13.311], ["Mo", 2.245, 3.917, 13.284], ["Mo", 4.517, 0.0, 13.312], ["Si", 7.9, 7.192, 11.026], ["Si", 10.169, 3.272, 11.02], ["Si", 12.417, 7.193, 11.024], ["Si", 5.652, 3.272, 11.014], ["Si", 1.116, 0.646, 11.024], ["Si", 7.883, 4.565, 11.019], ["Si", 5.631, 0.645, 11.027], ["Si", 3.363, 4.565, 11.02], ["Mo", 5.631, 5.879, 11.033], ["Mo", 7.901, 1.958, 11.029], ["Mo", 10.148, 5.88, 11.033], ["Mo", 3.384, 1.958, 11.031], ["Mo", 4.62, 7.744, 17.834], ["Mo", 11.269, 3.969, 17.813], ["Mo", 4.586, 0.098, 17.857], ["Si", 6.918, 1.308, 17.85], ["Si", 2.324, 1.3, 17.831], ["Si", 4.476, 2.705, 17.802], ["Si", 11.352, 6.529, 17.839], ["Si", 9.058, 2.548, 17.82], ["Si", 9.063, 5.361, 17.867], ["Mo", 5.792, 5.953, 20.162], ["Mo", 8.002, 1.972, 20.105], ["Mo", 10.239, 5.924, 20.101], ["Mo", 3.497, 2.031, 20.08], ["Si", 5.761, 3.319, 20.174], ["Si", 12.522, 7.201, 20.113], ["Si", 10.247, 3.326, 20.103], ["Si", 8.007, 7.271, 20.132], ["Si", 3.48, 4.625, 20.06], ["Si", 5.738, 0.699, 20.112], ["Si", 7.996, 4.563, 20.154], ["Si", 1.222, 0.725, 20.129], ["Mo", 0.099, 0.065, 22.359], ["Mo", 6.873, 3.97, 22.382], ["Mo", 4.625, 0.062, 22.384], ["Mo", 2.353, 3.979, 22.358], ["Si", 4.62, 5.291, 22.385], ["Si", 6.884, 1.367, 22.392], ["Si", 9.14, 5.297, 22.391], ["Si", 2.378, 1.377, 22.387], ["Si", 11.366, 6.577, 22.378], ["Si", 4.599, 2.666, 22.377], ["Si", 6.86, 6.589, 22.382], ["Si", 9.121, 2.664, 22.387], ["B", 5.731, 5.829, 17.832], ["B", 4.23, 5.225, 17.459], ["B", 6.999, 6.83, 18.214], ["B", 5.824, 4.224, 17.37], ["B", 7.075, 4.948, 18.299]]}, "run_times": ["r²SCAN relaxation of a bulk crystal, in our DFT code (3 atoms): 11 s on 16 vCPUs (AMD EPYC).", "r²SCAN relaxation of the bulk crystals on their common plane lattice, in our DFT code (3 atoms): 27 s on 16 vCPUs (AMD EPYC).", "search for the stack's forms with the learned potentials PET-MAD-XS and PET-MAD, 7 runs (122 to 134 atoms): 1,601 to 3,834 s each on 16 vCPUs (AMD EPYC, Intel Xeon).", "r²SCAN relaxation of the stack, in our DFT code, 13 runs (122 to 134 atoms): 190 to 999 s each on 16 vCPUs (AMD EPYC, Intel Xeon).", "r²SCAN single point of a strained bulk crystal, in our DFT code (3 atoms): 40 s on 16 vCPUs (AMD EPYC).", "r²SCAN single point, in our DFT code, 3 runs (122 atoms): 39 to 46 s each on one H100.", "search for the weakest cut with the learned potentials PET-MAD-XS and PET-MAD, 2 runs (122 atoms): 255 to 289 s each on 16 vCPUs (AMD EPYC, Intel Xeon).", "r²SCAN relaxation of one of the parted halves, in our DFT code, 12 runs (48 to 74 atoms): 31 to 118 s each on 16 vCPUs (AMD EPYC, Intel Xeon).", "r²SCAN single point, in our DFT code, 2 runs (48 to 74 atoms): 1,383 to 1,933 s each on 16 vCPUs (AMD EPYC, Intel Xeon).", "PBEsol relaxation of a bulk crystal, in our DFT code (3 atoms): 13 s on 16 vCPUs (AMD EPYC).", "PBEsol single point, in our DFT code, 2 runs (48 to 74 atoms): 320 to 326 s each on 16 vCPUs (Intel Xeon).", "RPBE relaxation of a bulk crystal, in our DFT code (3 atoms): 14 s on 16 vCPUs (AMD EPYC).", "RPBE single point, in our DFT code, 2 runs (48 to 74 atoms): 345 to 364 s each on 16 vCPUs (AMD EPYC).", "PBEsol single point, in our DFT code (122 atoms): 22 s on one H100.", "RPBE single point, in our DFT code (122 atoms): 28 s on one H100.", "r²SCAN transmission in our DFT code, 6 runs (242 atoms): 77 to 397 s each on one H100.", "PBEsol transmission in our DFT code, 2 runs (242 atoms): 58 to 264 s each on one H100.", "LAK transmission in our DFT code, 2 runs (242 atoms): 109 to 574 s each on one H100."]}